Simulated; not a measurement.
{"formula": "Np(BH4)4", "space_group": "P4_2/nmc", "property": "magnetic ground state among collinear orders", "method": {"name": "r²SCAN+rVV10", "program": "dft", "known_error": "On compounds of Ce, Yb and the actinides in our tests, it told rightly whether a magnet has a net moment or is an antiferromagnet in 29 of 41, and gave moments to 30 of 43 that have no magnetic order."}, "notes": ["The moments are spins alone, and a site's is that within a sphere whose radius is about 0.4 of its atom's shortest bond.", "The values with spin–orbit coupling rest on a further run, with no atom moved and the spins started along c. All the others leave it out. A small change in an actinide's spin doesn't show that the coupling matters little.", "A partly filled 5f shell has several states in r²SCAN, and a calculation can end in one that is up to 0.1 eV per atom above the lowest, with another gap and another ranking of the magnetic orders.", "The moments on neptunium are the spins alone, without the orbital moment, which opposes the spin and is usually as large or larger. The real moments on neptunium, and their order, may be quite different, or they may vanish.", "r²SCAN puts the filled 5f levels of neptunium too high and the empty ones too low, so the real gap may be much wider than r²SCAN's."], "caution": "Some of these results are doubtful; see the notes after them.", "values": {"magnetic_order": "ferromagnetic", "kind_of_order_is_decided_in_this_method": false, "net_moment_μB_per_formula_unit": 3.0, "magnetisation_T": 0.17, "site_moments_μB": {"Np": 2.58}, "with_spin_orbit": {"sizes_of_spin_moments_μB": {"Np": 2.46}, "net_spin_moment_μB_per_formula_unit": 2.89}, "without_it_on_the_same_k_points": {"sizes_of_spin_moments_μB": {"Np": 2.58}, "net_spin_moment_μB_per_formula_unit": 3.0}, "list_of_orders_from_another_structure_or_filling": [{"order": "spins opposed in none of the Np–Np pairs at 5.86 Å and half at 6.64 Å", "energy_meV_per_magnetic_atom": -404}, {"order": "spins opposed in all of the Np–Np pairs at 5.86 Å and half at 6.64 Å", "energy_meV_per_magnetic_atom": -383}, {"order": "parallel spins", "energy_meV_per_magnetic_atom": 0}, {"order": "spins opposed in none of the Np–Np pairs at 5.86 Å and all at 6.64 Å", "energy_meV_per_magnetic_atom": 0.8}]}, "structure": {"origin_choice": 2, "cell": {"a": 8.391, "c": 5.905}, "sites": [["Np", "2a", 0.75, 0.25, 0.75], ["B", "8g", 0.25, 0.5154, 0.0009], ["H", "8g", 0.25, 0.0171, 0.2077], ["H", "8g", 0.25, 0.0972, 0.8788], ["H", "16h", 0.1059, 0.6326, 0.5242]], "relaxed_in": "r²SCAN+rVV10", "starting_structure": "a measured one from the Crystallography Open Database"}, "ground_state": {"method": "r²SCAN+rVV10", "program": "dft", "energy_above_hull_meV_per_atom": 51}, "notes_on_the_results": {"notes": ["By their coarse meshes of k-points, the list's energies can be several meV off.", "Its volume ends 6% smaller than in the measured structure from which it began. The calculation leaves out thermal and zero-point expansion.", "The magnetic order is undecided, since the lowest states are too close to rank with confidence. One of them has opposed spins and no net moment, and the values are for another.", "This is the lowest state found from five collinear starts. The list's distances and energies, per Np, are from rougher runs with fewer k-points, on the structure to which parallel spins first relaxed. With the two compared states relaxed and with the full k-points, the best other state lies 0.2 meV per Np higher. The list leaves out the state without moments, which lies at +2094. In the list, the states at 0 and +0.8 are metals.", "Parallel spins gain 417 meV per Np by a distortion that changes the crystal's symmetry, to which an opposed order led, and the comparison allows for that. Much of that gain may come from another filling of the f orbitals, and not from the atoms' moves.", "A distortion to a lower symmetry strains the crystal by up to 2.1% and shifts atoms by up to 0.06 Å, which is averaged out in the structure that is given.", "The list is from before parallel spins gained 417 meV per Np, so its differences hold much of that gain, and aren't couplings of the spins."]}}